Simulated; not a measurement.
{"formula": "Fe2NbAl", "space_group": "Fm-3m", "property": "elastic stiffness", "method": {"name": "r²SCAN, from the stresses under strains of about 1% with the atoms relaxed, at 0 K", "program": "dft", "known_error": "In our tests of r²SCAN on semiconductors and insulators without moments, the bulk modulus was typically 6% from the measured one (167 crystals), and the shear modulus 4%, mostly too high (57)."}, "notes": ["The constants are the independent ones, in Voigt's notation.", "The first three moduli are a polycrystal's, as Hill's means of Reuss's and Voigt's bounds, and they give the sound speeds and the Debye temperature. The hydrostatic bulk modulus is a single crystal's, in the limit of zero pressure. The minimum conductivity is Cahill's estimate of what vibrations alone would carry in the same solid fully disordered, at high temperature, and isn't the crystal's.", "An elastically stable crystal can still have unstable vibrations.", "The remaining notes are on the crystal's structure and ground state.", "r²SCAN puts the magnetic metals Cr, Fe and Co too low in energy beside many of their compounds, so one that has been made can seem unstable, most of all where that element is among its competing phases.", "In an intermetallic compound, boride, carbide or silicide of a transition metal, the gap in r²SCAN can be too wide as well as too narrow."], "values": {"bulk_modulus_GPa": 227, "shear_modulus_GPa": 148, "young_modulus_GPa": 365, "poisson_ratio": 0.23, "elastically_stable": true, "elastic_constants_GPa": {"C11": 424, "C12": 129, "C44": 149}, "density_g_per_cm3": 7.58, "hydrostatic_bulk_modulus_GPa": 227, "bulk_modulus_bounds_GPa": [227, 227], "shear_modulus_bounds_GPa": [148, 148], "universal_anisotropy_index": 0.0, "bulk_over_shear_modulus": 1.54, "young_moduli_along_x_y_z_GPa": [364, 364, 364], "linear_compressibilities_along_x_y_z_per_TPa": [1.47, 1.47, 1.47], "longitudinal_sound_speed_km_per_s": 7.48, "transverse_sound_speed_km_per_s": 4.42, "mean_sound_speed_km_per_s": 4.9, "debye_temperature_K": 625, "minimum_lattice_thermal_conductivity_W_per_m_K": 1.7}, "structure": {"cell": {"a": 5.875}, "sites": [["Fe", "8c", 0.25, 0.25, 0.25], ["Nb", "4a", 0, 0, 0], ["Al", "4b", 0.5, 0.5, 0.5]], "relaxed_in": "r²SCAN", "starting_structure": "a calculated one from the Open Quantum Materials Database"}, "ground_state": {"method": "r²SCAN", "program": "dft", "energy_above_hull_meV_per_atom": 18, "magnetic_order": "none"}, "run_times": {"this_property": ["r²SCAN relaxation in a fixed cell for the elastic constants, 2 runs (4 atoms, 1,024 k-points, 2 steps): 11 s each on 4 vCPUs (AMD EPYC)."]}}